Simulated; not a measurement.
{"formula": "SrCo(PO4)2", "space_group": "P-1", "property": "Bader charges", "method": {"name": "r²SCAN+U (U = 2.3 eV on Co), with Bader's analysis of the density", "program": "our DFT code", "known_error": "In our tests on over 100 crystals, our DFT code's and VASP's mean charges of an element differed by 0.01 e in the median, and by about 0.3 e at most, in perchlorates, where our DFT code's match a calculation with all the electrons."}, "notes": ["Sites are numbered by element in the order of the structure's list, and are given only where an element's atoms differ by 0.05 e or more.", "A Bader charge is not an oxidation state: in a salt it's usually smaller, and in an alloy it also counts how the atoms share the space.", "Our own script averages the atoms' charges, and gives any maximum of the density on a bond between two like atoms of a non-metal or metalloid to those atoms.", "The remaining notes are on the crystal's structure and ground state.", "In our tests on oxides, the gap in r²SCAN with a U missed measured ones by 0.5 eV on average, and was about as often too wide as too narrow.", "r²SCAN+U can choose the wrong magnetic order, or give one to a crystal that really has none."], "structure": {"cell": {"a": 5.95, "b": 6.933, "c": 8.757, "alpha": 109.56, "beta": 102.77, "gamma": 101.27}, "sites": [["Sr", "2i", 0.2341, 0.2192, 0.4391], ["Co", "2i", 0.1984, 0.821, 0.0413], ["P", "2i", 0.1047, 0.5872, 0.2746], ["P", "2i", 0.3489, 0.0332, 0.8031], ["O", "2i", 0.0682, 0.3984, 0.1009], ["O", "2i", 0.1078, 0.45, 0.663], ["O", "2i", 0.1386, 0.7968, 0.2388], ["O", "2i", 0.1518, 0.9406, 0.8721], ["O", "2i", 0.2228, 0.012, 0.6276], ["O", "2i", 0.3363, 0.5875, 0.3905], ["O", "2i", 0.4487, 0.083, 0.1948], ["O", "2i", 0.4876, 0.7396, 0.0674]], "relaxed_in": "r²SCAN+U (U = 2.3 eV on Co)", "starting_structure": "a calculated one from the Alexandria database"}, "values": {"mean_charges_e": {"Sr": 1.73, "Co": 1.77, "P": 3.86, "O": -1.4}, "charges_of_unlike_sites_e": {"O1": -1.26, "O2": -1.49, "O3": -1.4, "O4": -1.43, "O5": -1.53, "O6": -1.47, "O7": -1.34, "O8": -1.3}, "mean_basin_volumes_Å3": {"Sr": 17.2, "Co": 8.2, "P": 2.9, "O": 15.9}}, "ground_state": {"method": "r²SCAN+U", "program": "our DFT code", "energy_above_hull_meV_per_atom": 161, "magnetic_order": "antiferromagnetic"}, "run_times": {"this_property": ["Our DFT code, r²SCAN+U single point with Bader charges (24 atoms, 140 k-points, spin-polarised): 2.2 min on 16 vCPUs (Intel Xeon)."]}}